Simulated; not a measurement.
{"formula": "NiPtP", "space_group": "Pmn2_1", "property": "plasma frequency and Fermi velocity", "method": {"name": "r²SCAN", "program": "The DFT code and BoltzTraP2 26.3.1", "known_error": "In our tests on 28 metals, its plasma frequencies missed the measured ones by 13% in the median and were mostly too high, most of all in the magnets Fe and FeSn, at 1.7 and 2.6 times the measured."}, "notes": ["BoltzTraP2 interpolated the bands from 1020 irreducible k-points. The sums over the Fermi surface are at 300 K, without spin–orbit coupling. The plasma frequency is Drude's, unscreened. All electrons are taken to have one mean free path λ, which isn't calculated. Correlations that make electrons heavier are left out."], "values": {"plasma_frequency_eV": 3.72, "rms_fermi_velocity_1e5_m_per_s": 4.43, "resistivity_times_mean_free_path_1e-16_ohm_m2": 16.5, "lowest_plasma_frequency_eV": 3.24, "highest_plasma_frequency_eV": 4.34, "resistivity_times_mean_free_path_along_best_axis_1e-16_ohm_m2": 12.4, "resistivity_times_mean_free_path_along_worst_axis_1e-16_ohm_m2": 21.3}, "structure": {"cell": {"a": 3.464, "b": 5.847, "c": 4.002}, "sites": [["Ni", "2a", 0, 0.0364, 0], ["Pt", "2a", 0, 0.5905, 0.2755], ["P", "2a", 0, 0.2154, 0.4832]], "relaxed_in": "r²SCAN", "starting_structure": "a calculated one from the Alexandria database"}, "ground_state": {"method": "r²SCAN", "program": "dft", "energy_above_hull_meV_per_atom": 69, "magnetic_order": "none"}, "notes_on_the_results": {"notes": ["The plasma frequency is 4.34 eV along c, 3.50 along b and 3.24 along a, with a root mean square of 3.72. On their own k-mesh, these sums have 0.37 states per eV and atom at the Fermi level.", "The resistivity times λ is 12.4 × 10⁻¹⁶ Ω m² along c, 18.6 along a and 21.3 along b, with a harmonic mean of 16.5."]}, "run_times": {"this_property": ["r²SCAN single point with band energies, 3 runs (6 atoms, 560 k-points): from 19 s (bands at 165 k-points) to 53 s (bands at 320 k-points) on 4 vCPUs (Intel Xeon), summing to 2.0 min.", "r²SCAN single point with band energies, 2 runs (6 atoms, 560 k-points): 10 s (bands at 408 k-points) and 24 s (bands at 1,020 k-points) on 16 vCPUs (Intel Xeon).", "BoltzTraP2, band interpolation and Boltzmann transport, 3 runs (6 atoms, 5 bands): from 5 s (165 irreducible k-points) to 7 s (1,020 irreducible k-points) on 4 vCPUs (Intel Xeon), summing to 17 s.", "Together these used 18 vCPU-minutes."]}}